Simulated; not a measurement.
{"property": "hyperfine couplings of a paramagnetic defect, as ESR and ENDOR would see them", "host": "monoclinic HfO₂", "formula": "HfO2", "defect": "C on a site of O next to In on a site of Hf", "symbol": "C_O–In_Hf", "charge": 0, "spin_S": "1/2", "lies_on": "site 2 of O's 2 kinds (3 Hf at a mean 2.08 Å in the crystal)", "method": "Every coupling is calculated by DFT, and not measured, in the plane-wave PAW program VASP 6.6.1 (a patched build), with the tensors as in Szász, Hornos, Marsman and Gali (Phys. Rev. B 88, 075202). Each is under its method's name: the screened hybrid HSE06; DD-PBE0, an unscreened hybrid with a share of 1/ε∞ = 0.22 of exact exchange (with ε∞ from r²SCAN in our DFT code); the meta-GGA r²SCAN; or the GGA PBEsol. With less exact exchange a trapped carrier tends to spread further. The cell has 144 sites, on r²SCAN's lattice from our DFT code, with the Γ point alone, a cutoff of 400 eV and the PAW files C, Hf_sv, In_d and O. The starting structure and the spin came from an earlier search over sites, shapes and spins, in r²SCAN and HSE06 in our DFT code. HSE06 relaxed it at that spin, aiming at forces under 0.05 eV/Å. Each method was then made self-consistent at that one structure and spin, from HSE06's orbitals. The contact term includes VASP's perturbative term for the core's polarisation at C and O, which VASP finds with a GGA's potential in every method. It leaves out the frozen core's polarisation at Hf and In. No quadrupole coupling is given for Hf, as the field gradient there depends too much on the PAW file or on spin–orbit coupling. The calculation is scalar-relativistic, with no spin–orbit coupling, and so has no g shift and no orbital term. It has no vibrations either. Nuclear spins, moments and abundances are from EasySpin's table, after Stone (IAEA INDC(NDS)-0658 and 0650).", "lab_check": "For nuclei other than transition-metal guests' own, the method passed its check against 73 measured couplings of 45 centres: HSE06's median error in a coupling's size was 7%, with 65 within 30%. DD-PBE0's was 7%, r²SCAN's 10% and PBEsol's 19%. HSE06's median error in 16 measured quadrupole couplings' sizes was 8%, and 58 of 71 centres had the point group of their source's model. Signs weren't checked, and many of the measured values were read from abstracts or from others' tables. Another 8 measured centres have no finished calculation.", "known_error": "In tests in HSE06 on a few centres, the largest coupling of the atom with the most spin changed by up to 7% in a cell twice as large (5 centres, in SiC, AlN, Si₃N₄ and HfO₂), by up to 3% with a higher cutoff and finer grids (9 centres), and by under 1% when relaxed further (10). In the first two of those tests, weaker couplings changed by up to 11% and 6%. All of those were at the Γ point. For five more centres in smaller cells of InGaZnO₄, In₂O₃ and ZnO, three of them at a mean-value point, the higher cutoff and finer grids changed none by over 4%. In narrower gaps the spin reaches further, and the errors are larger: for Se⁺ in Si, in PBEsol, 512 sites on a mesh changed the nearest Si's coupling by about 20%, and a weaker one by over a factor of two. Each PAW file was tested on a few small radicals or free ions, against all-electron X2C in PySCF in the same functional, with the coupling's operator by our own code. Each isotope below has VASP's error in a for the worst test with s-like spin, and for the worst with pure p or d spin, whose a comes from polarisation alone, where there was such a test. Those errors are percentages of the all-electron HSE06 value, and a positive one lies on the side away from zero. With p or d spin, much of r²SCAN's and PBEsol's difference from HSE06 in a is this error in the core's treatment, so b and the atoms' spins compare the functionals more fairly. The field gradients weren't tested in that way. Quadrupole couplings of B, Zn, Ga, Ge and In may be somewhat off. Searching 61 defects again, with three times the random moves, found a lower state at 7 of their 183 stable charges (4%).", "definitions": "Couplings are for H = S·A·I, with the state's whole spin S, and include the sign of the isotope's magnetic moment. The isotropic part a is the contact term. The axial part b is half of the dipolar principal value of largest size, so an axial tensor has a + 2b along its axis and a − b across it. At g = 2, 28.0 MHz splits a line by 1 mT. Vzz is the electric field gradient's principal value of largest size, and η is |Vxx − Vyy|/|Vzz|. In the methods other than HSE06, b and Vzz are from the principal values whose axes lie nearest to HSE06's. An atom's spin is the net spin, in electrons, of all the space that is nearer to it than to any other atom, so a vacancy's is shared among its neighbours. The parts by angular momentum are those within its PAW sphere, which misses much of a diffuse orbital and can take in some of a neighbour's. Places are in Å from the defect's middle. They and the axes are in the Cartesian frame of the primitive cell below. A small v is a vacancy.", "structure_in_HSE06": {"in_words": "One C lies between the sites, with 1 O at 1.45 Å, 1 In at 2.10 Å and 1 Hf at 2.24 Å. One In lies on a 7-fold site of Hf, with 6 O at 2.05 to 2.50 Å and 1 C at 2.10 Å. A 3-fold site of O is empty, 1.02 Å from the C and 2.18 Å from the In. Those two atoms are 2.10 Å apart.", "atoms_as_element_x_y_z_spin": ["C 0.38 0.54 0.49 0.75", "In -0.80 -1.13 0.03 0.00", "O 0.33 0.11 1.88 0.07", "O -1.51 -2.49 -1.33 0.00", "Hf 2.19 1.69 -0.15 0.02", "O 1.01 -2.16 0.60 0.02", "O -1.88 -2.51 1.39 0.00", "Hf -0.41 1.29 -2.51 0.00", "O -1.92 0.19 -1.57 0.00", "O 1.34 2.23 -2.02 0.00", "O -2.37 0.23 1.26 0.02", "O 2.91 0.18 1.19 0.02", "O 0.81 -0.26 -3.06 0.00", "O 1.02 3.28 0.45 0.02", "Hf -1.21 1.28 2.78 0.02", "O -1.38 2.78 -1.22 0.01", "O 3.21 0.13 -1.42 0.01"]}, "spin_on_all_atoms_by_element": {"HSE06": {"C": 0.75, "Hf": 0.05, "In": 0.0, "O": 0.19}, "DD-PBE0": {"C": 0.75, "Hf": 0.06, "In": 0.0, "O": 0.19}, "r²SCAN": {"C": 0.75, "Hf": 0.05, "In": 0.0, "O": 0.2}, "PBEsol": {"C": 0.7, "Hf": 0.08, "In": 0.0, "O": 0.22}}, "isotopes": {"¹¹⁵In": {"I": "9/2", "γ/2π_MHz/T": 9.386, "Q_barn": 0.77, "natural_abundance_percent": 95.71, "tests_on_radicals": {"with s-like spin": {"all_electron_a_in_HSE06_MHz": 3007, "VASP's_error_percent": {"HSE06": -3, "r²SCAN": 0, "PBEsol": 1}}, "with pure p spin": {"all_electron_a_in_HSE06_MHz": -489, "VASP's_error_percent": {"HSE06": -3, "r²SCAN": 2, "PBEsol": -2}}, "VASP's_error_in_b_in_HSE06_percent": 0}}, "¹³C": {"I": "1/2", "γ/2π_MHz/T": 10.708, "natural_abundance_percent": 1.07, "tests_on_radicals": {"with s-like spin": {"all_electron_a_in_HSE06_MHz": 288, "VASP's_error_percent": {"HSE06": 1, "r²SCAN": 9, "PBEsol": 5}}, "with pure p spin": {"all_electron_a_in_HSE06_MHz": 83.2, "VASP's_error_percent": {"HSE06": 5, "r²SCAN": 40, "PBEsol": 19}}, "VASP's_error_in_b_in_HSE06_percent": 3}}, "¹⁷⁷Hf": {"I": "7/2", "γ/2π_MHz/T": 1.728, "Q_barn": 3.37, "natural_abundance_percent": 18.6, "tests_on_radicals": {"with pure d spin": "none", "with s-like spin": {"all_electron_a_in_HSE06_MHz": 511, "VASP's_error_percent": {"HSE06": 10, "r²SCAN": 10, "PBEsol": 12}}, "VASP's_error_in_b_in_HSE06_percent": -7}}, "¹⁷O": {"I": "5/2", "γ/2π_MHz/T": -5.774, "Q_barn": -0.0256, "natural_abundance_percent": 0.038, "tests_on_radicals": {"with s-like spin": {"all_electron_a_in_HSE06_MHz": -275, "VASP's_error_percent": {"HSE06": 3, "r²SCAN": 15, "PBEsol": 6}}, "with pure p spin": {"all_electron_a_in_HSE06_MHz": -58.8, "VASP's_error_percent": {"HSE06": 5, "r²SCAN": 69, "PBEsol": 19}}, "VASP's_error_in_b_in_HSE06_percent": 2}}}, "about_the_shells": "No symmetry was imposed on the runs. The approximate point group has those of the crystal's operations that keep the nearby atoms within 0.07 Å (0.2 Å in a flexible network, if its bonds match), and the main spins and their couplings within 15%, in HSE06 or on a mesh if one was run. Spins and tensors are averaged over it, since the supercell and its k-point often have less symmetry than the defect. Where they split like nuclei by more than that, the group found is too low. A shell is the nuclei of one element that lie about as far from the defect's middle and whose principal values match within about 5% of the largest, by symmetry or by chance. Its values are their mean, and its place, neighbours and axis are those of one of them. Only the defect's own atoms, those with the most spin and the most strongly coupled are given, and none that lies nearly as close to the defect's image in the next cell. The values are for one frozen structure, whose spin can be gathered on fewer atoms than ESR finds. A real centre that hops or tunnels between like distortions shows their average, and one on another of the host's sites may differ.", "approximate_point_group": "C1", "shells": [{"nucleus": "¹¹⁵In", "count": 1, "role": "the defect's own", "place_Å": "-0.80 -1.13 0.03", "from_the_nearest_atom_with_the_most_spin_Å": 2.1, "neighbours": "5 O at 2.05 to 2.42 Å and 1 C at 2.10 Å", "spin_on_each_atom": {"HSE06": -0.001, "DD-PBE0": -0.001, "r²SCAN": -0.003, "PBEsol": 0.0}, "spin_in_its_sphere_in_HSE06": {"s": -0.012, "p": -0.001, "d": 0.005}, "isotropic_a_MHz": {"HSE06": -361, "DD-PBE0": -354, "r²SCAN": -385, "PBEsol": -365}, "axial_b_MHz": {"HSE06": 6.89, "DD-PBE0": 6.79, "r²SCAN": 6.55, "PBEsol": 5.9}, "principal_values_in_HSE06_MHz": [-371, -365, -347], "axis_of_b_in_HSE06": "0.98 -0.10 -0.19", "quadrupole_coupling_eQVzz/h_MHz": {"HSE06": -499, "DD-PBE0": -495, "r²SCAN": -472, "PBEsol": -455}, "η_in_HSE06": 0.38}, {"nucleus": "¹³C", "count": 1, "role": "the defect's own and the one with the most spin in HSE06", "place_Å": "0.38 0.54 0.49", "neighbours": "1 O at 1.45 Å, 1 In at 2.10 Å and 1 Hf at 2.24 Å", "spin_on_each_atom": {"HSE06": 0.754, "DD-PBE0": 0.75, "r²SCAN": 0.751, "PBEsol": 0.698}, "spin_in_its_sphere_in_HSE06": {"s": 0.027, "p": 0.37}, "isotropic_a_MHz": {"HSE06": 100, "DD-PBE0": 98.0, "r²SCAN": 174, "PBEsol": 76.6}, "core's_part_of_a_in_HSE06_MHz": -78.6, "axial_b_MHz": {"HSE06": 67.6, "DD-PBE0": 67.4, "r²SCAN": 69.9, "PBEsol": 62.1}, "principal_values_in_HSE06_MHz": [236, 37.2, 28.5], "axis_of_b_in_HSE06": "0.74 -0.66 -0.12"}, {"nucleus": "¹⁷⁷Hf", "count": 1, "place_Å": "1.79 -1.40 2.34", "from_the_nearest_atom_with_the_most_spin_Å": 3.02, "neighbours": "7 O at 2.04 to 2.26 Å", "spin_on_each_atom": {"HSE06": 0.01, "DD-PBE0": 0.011, "r²SCAN": 0.011, "PBEsol": 0.013}, "spin_in_its_sphere_in_HSE06": {"s": 0.001, "p": 0.001, "d": 0.009}, "isotropic_a_MHz": {"HSE06": 28.9, "DD-PBE0": 29.4, "r²SCAN": 29.4, "PBEsol": 33.7}, "axial_b_MHz": {"HSE06": 1.94, "DD-PBE0": 1.98, "r²SCAN": 1.79, "PBEsol": 2.29}, "principal_values_in_HSE06_MHz": [32.8, 27.2, 26.8], "axis_of_b_in_HSE06": "-0.70 0.71 -0.10"}, {"nucleus": "¹⁷O", "count": 1, "place_Å": "0.33 0.11 1.88", "from_the_nearest_atom_with_the_most_spin_Å": 1.45, "neighbours": "1 C at 1.45 Å and 2 Hf at 2.13 to 2.15 Å", "spin_on_each_atom": {"HSE06": 0.069, "DD-PBE0": 0.069, "r²SCAN": 0.07, "PBEsol": 0.075}, "spin_in_its_sphere_in_HSE06": {"s": 0.001, "p": 0.041}, "isotropic_a_MHz": {"HSE06": -7.43, "DD-PBE0": -7.04, "r²SCAN": -18.1, "PBEsol": -2.77}, "core's_part_of_a_in_HSE06_MHz": 7.89, "axial_b_MHz": {"HSE06": -11.7, "DD-PBE0": -11.8, "r²SCAN": -11.1, "PBEsol": -12.1}, "principal_values_in_HSE06_MHz": [-30.9, 5.48, 3.15], "axis_of_b_in_HSE06": "-0.65 0.76 0.03", "quadrupole_coupling_eQVzz/h_MHz": {"HSE06": -8.1, "DD-PBE0": -8.07, "r²SCAN": -8.07, "PBEsol": -7.55}, "η_in_HSE06": 0.81}, {"nucleus": "¹⁷O", "count": 1, "place_Å": "1.01 -2.16 0.60", "from_the_nearest_atom_with_the_most_spin_Å": 2.78, "neighbours": "2 Hf at 1.98 to 2.05 Å and 1 In at 2.16 Å", "spin_on_each_atom": {"HSE06": 0.019, "DD-PBE0": 0.019, "r²SCAN": 0.019, "PBEsol": 0.02}, "spin_in_its_sphere_in_HSE06": {"s": 0.002, "p": 0.011}, "isotropic_a_MHz": {"HSE06": -13.0, "DD-PBE0": -12.9, "r²SCAN": -13.4, "PBEsol": -11.4}, "core's_part_of_a_in_HSE06_MHz": 1.66, "axial_b_MHz": {"HSE06": -2.76, "DD-PBE0": -2.77, "r²SCAN": -2.93, "PBEsol": -2.83}, "principal_values_in_HSE06_MHz": [-18.6, -10.7, -9.88], "axis_of_b_in_HSE06": "-0.03 0.95 -0.31", "quadrupole_coupling_eQVzz/h_MHz": {"HSE06": -1.04, "DD-PBE0": -1.03, "r²SCAN": -0.92, "PBEsol": -1.03}, "η_in_HSE06": 0.53}, {"nucleus": "¹⁷O", "count": 1, "place_Å": "2.91 0.18 1.19", "from_the_nearest_atom_with_the_most_spin_Å": 2.64, "neighbours": "4 Hf at 2.12 to 2.26 Å", "spin_on_each_atom": {"HSE06": 0.022, "DD-PBE0": 0.022, "r²SCAN": 0.023, "PBEsol": 0.025}, "spin_in_its_sphere_in_HSE06": {"s": 0.001, "p": 0.014}, "isotropic_a_MHz": {"HSE06": -11.4, "DD-PBE0": -11.3, "r²SCAN": -13.0, "PBEsol": -10.4}, "core's_part_of_a_in_HSE06_MHz": 2.21, "axial_b_MHz": {"HSE06": -3.11, "DD-PBE0": -3.14, "r²SCAN": -3.41, "PBEsol": -3.4}, "principal_values_in_HSE06_MHz": [-17.7, -8.4, -8.26], "axis_of_b_in_HSE06": "0.89 0.20 0.40", "quadrupole_coupling_eQVzz/h_MHz": {"HSE06": -0.86, "DD-PBE0": -0.85, "r²SCAN": -0.81, "PBEsol": -0.76}, "η_in_HSE06": 0.46}, {"nucleus": "¹⁷O", "count": 1, "place_Å": "1.02 3.28 0.45", "from_the_nearest_atom_with_the_most_spin_Å": 2.82, "neighbours": "3 Hf at 2.05 to 2.10 Å", "spin_on_each_atom": {"HSE06": 0.022, "DD-PBE0": 0.022, "r²SCAN": 0.022, "PBEsol": 0.025}, "spin_in_its_sphere_in_HSE06": {"s": 0.001, "p": 0.016}, "isotropic_a_MHz": {"HSE06": -8.72, "DD-PBE0": -8.54, "r²SCAN": -9.48, "PBEsol": -7.14}, "core's_part_of_a_in_HSE06_MHz": 2.67, "axial_b_MHz": {"HSE06": -3.52, "DD-PBE0": -3.55, "r²SCAN": -3.69, "PBEsol": -3.8}, "principal_values_in_HSE06_MHz": [-15.8, -5.23, -5.17], "axis_of_b_in_HSE06": "0.49 0.86 -0.13", "quadrupole_coupling_eQVzz/h_MHz": {"HSE06": -0.87, "DD-PBE0": -0.83, "r²SCAN": -0.72, "PBEsol": -0.65}, "η_in_HSE06": 0.88}, {"nucleus": "¹⁷O", "count": 1, "place_Å": "-2.37 0.23 1.26", "from_the_nearest_atom_with_the_most_spin_Å": 2.87, "neighbours": "3 Hf at 2.13 to 2.18 Å and 1 In at 2.42 Å", "spin_on_each_atom": {"HSE06": 0.018, "DD-PBE0": 0.018, "r²SCAN": 0.019, "PBEsol": 0.021}, "spin_in_its_sphere_in_HSE06": {"s": 0.001, "p": 0.011}, "isotropic_a_MHz": {"HSE06": -5.37, "DD-PBE0": -5.29, "r²SCAN": -6.39, "PBEsol": -4.65}, "core's_part_of_a_in_HSE06_MHz": 1.89, "axial_b_MHz": {"HSE06": -2.69, "DD-PBE0": -2.72, "r²SCAN": -3.03, "PBEsol": -3.03}, "principal_values_in_HSE06_MHz": [-10.7, -2.8, -2.56], "axis_of_b_in_HSE06": "0.87 0.28 -0.41", "quadrupole_coupling_eQVzz/h_MHz": {"HSE06": -0.54, "DD-PBE0": -0.53, "r²SCAN": -0.52, "PBEsol": -0.46}, "η_in_HSE06": 0.93}], "agreement_between_methods": {"about": "Each is against HSE06. The overlap is 1 − Σ|s − s′|/Σ(|s| + |s′|) over all atoms, and is 1 where their spins are the same. The counts and the mean are over the shells above that have a principal value of 5 MHz or more in HSE06, and the mean is of the changes' sizes, in the principal value whose axis lies nearest to that of HSE06's largest. DD-PBE0 has nearly HSE06's share of exact exchange in this host, so their agreement is little test.", "DD-PBE0": {"overlap_of_the_atoms'_spins": 1.0, "shells_with_the_same_sign_of_a": "8 of 8", "same_strongest_shell": true, "mean_change_in_the_largest_principal_value_percent": 1}, "r²SCAN": {"overlap_of_the_atoms'_spins": 0.99, "shells_with_the_same_sign_of_a": "8 of 8", "same_strongest_shell": true, "mean_change_in_the_largest_principal_value_percent": 14}, "PBEsol": {"overlap_of_the_atoms'_spins": 0.94, "shells_with_the_same_sign_of_a": "8 of 8", "same_strongest_shell": true, "mean_change_in_the_largest_principal_value_percent": 8}}, "host_crystal": {"space_group": "P2_1/c", "primitive_cell_Å": ["5.1136 0.0000 -0.0068", "0.0000 5.1816 0.0000", "-0.8647 0.0000 5.2237"], "supercell_matrix": [[-1, 2, -1], [1, 2, 1], [2, -1, -1]], "nearest_image_Å": 12.4}, "run_times": ["a rough start in PBEsol or PBEsol+U, an HSE06 relaxation, and the couplings in HSE06 and then in the three other methods, in VASP (144 atoms): 14,144 s on 16 vCPUs (Intel Xeon)."]}